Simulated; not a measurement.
{"material": "amorphous SiO₂/largely crystalline HfO₂ with an oxide layer of 75% Ga and 25% Sc", "family": "dipole layers between amorphous silica and largely crystalline hafnia", "design": {"dopant": "Sc", "codopant": "Ga", "share": 75}, "added_cations_1e14_per_cm2": {"Ga": 5.44, "Sc": 1.81}, "method": "Learned potentials made this structure. NEP89 quenched the two films, and PET-MAD relaxed them, and then, with every mass set to 25 u, melted the middle of the stack at 5000 K, held it at 3200 K for 4.5 ps, cooled it to 1400 K in 9 ps and then to 100 K, and relaxed it. r²SCAN at 500 eV (PAW, Γ point, dipole correction) then relaxed it for up to 12 steps, towards 0.12 eV/Å. Atoms tagged 0 stayed where the potentials put them, and those tagged 2 moved as one body. The undoped stacks' and crystalline oxides' values were calculated beforehand in the DFT code, with the same PAW files. A threshold shift is the vacuum step of a blank, which is the same stack with a layer of HfO₂, less this stack's.", "check_against_measurements": "This method missed its check: for six elements, differences between mean shifts were 0.32 V off, where 0.25 was allowed and predicting no change gives 0.44. That supports a large change's direction, and not its size. The other quantities are unchecked. No measured shift was compared for Ga. Measured with Sc alone, in other stacks: −0.05 V for a whole film of its oxide, with fixed charge taken out (Adachi et al., ECS Transactions 11(4), 157, 2007).", "limits": "There is no silicon channel, gate metal or fixed charge, and the layer was put at the interface by hand. The potentials have no explicit long-range electrostatics. PET-MAD's energies favour large dipoles more than r²SCAN's do, so it probably exaggerates differences between layers. The slab's free faces can set its gap. The melt's height is fixed by an assumed volume for each oxide, which the added thickness mostly repeats.", "note": "This is one small glass. Its step scatters from glass to glass by 0.6 to 1.2 V, depending on the layer, so only the mean of many is a prediction. A state's shares are as the DFT code divides it among the atoms, and another division would give other shares.", "zero_of_the_shifts": "The blank only adds HfO₂ to HfO₂, which should shift nothing, yet its vacuum step lies 0.26 ± 0.05 V from that of the stack with no layer, for an unknown cause. So the zero of these shifts is unsure by about that much, and those from the blank were mostly more negative than the measured ones.", "threshold_shift_of_all_cells_V": {"mean": 0.043, "standard_error": 0.068, "cells": 127, "mean_from_the_stack_with_no_layer": 0.308}, "r2SCAN": {"vacuum_step_hafnia_less_silica_eV": -0.826, "slab_gap_eV": 4.046, "highest_filled_state_shares": {"O": 0.93, "Si": 0.0, "Hf": 0.06, "Ga": 0.0, "Sc": 0.01}, "lowest_empty_state_shares": {"O": 0.56, "Si": 0.05, "Hf": 0.06, "Ga": 0.22, "Sc": 0.11}, "threshold_shift_V": 0.092, "largest_force_left_eV_per_angstrom": 0.092, "dopants": {"Ga": {"effective_coordination_number": 4.05, "oxygen_bond_angstrom": 1.871, "share_of_its_oxygens_on_Si": 0.48, "share_of_its_oxygens_on_Hf": 0.62}, "Sc": {"effective_coordination_number": 5.03, "oxygen_bond_angstrom": 2.104, "share_of_its_oxygens_on_Si": 0.0, "share_of_its_oxygens_on_Hf": 0.89}}, "Si_O_Si_bridges": 40, "oxygens_on_one_Si": 16, "O_O_bonds": 0}, "structure_from_the_learned_potentials": {"cell_angstrom": [10.5, 10.5, 29.0], "elements": "O O Si O O O O O O O Si O O O Si Si O O Si Si O O Si Si O O Si O Si Si O Si Si Si Si Si O Si Si O Si O Si O O O O O Si O O O O O O Si O O O O O O O Si O O Si O O O O O O Hf Hf Hf O O O Hf O O O O O Hf O O O Hf Hf Hf O O O Hf O O O O O Hf O O O O O O O Hf O O O O Hf O Hf O O Hf Hf O O O Hf O O O O O Hf O Hf Hf Hf Hf O Hf O O O Hf O Hf O O O O O O Ga Ga Sc O O Ga Ga O O O Ga Ga Sc O", "tags": "10100010110100101111011010000011100011111111101011110000100000100001011122112221211122111112122221211212212122121111121221112222222111121112222111111111111111111111", "positions_angstrom": [[1.876, 4.03, 19.437], [10.096, 2.97, 6.302], [1.196, 9.676, 11.493], [10.276, 7.886, 8.425], [8.275, 9.634, 7.782], [0.673, 5.413, 7.544], [8.249, 5.022, 10.573], [6.567, 9.819, 5.637], [1.23, 6.367, 9.973], [2.076, 8.469, 12.117], [7.968, 6.648, 6.651], [7.86, 0.652, 16.29], [10.433, 0.871, 7.847], [6.603, 4.826, 8.643], [3.927, 4.147, 17.336], [10.237, 1.318, 6.292], [2.686, 9.382, 15.087], [8.908, 1.901, 13.417], [7.865, 1.645, 12.195], [2.367, 5.604, 10.82], [8.426, 7.992, 5.795], [3.899, 2.418, 11.43], [6.641, 10.005, 16.258], [3.906, 7.888, 8.201], [3.719, 6.394, 11.203], [9.047, 0.356, 5.668], [1.273, 0.52, 8.678], [5.052, 3.951, 6.822], [8.095, 9.594, 6.169], [8.754, 8.41, 8.734], [5.779, 4.231, 11.043], [4.846, 7.548, 10.911], [3.186, 2.693, 9.968], [2.573, 0.771, 6.138], [4.541, 2.48, 7.272], [5.128, 10.182, 6.302], [8.143, 8.105, 12.929], [0.347, 4.586, 12.762], [8.627, 9.192, 11.808], [7.201, 9.123, 17.572], [6.696, 5.247, 10.194], [5.224, 8.495, 12.135], [5.172, 3.199, 12.103], [2.711, 4.24, 10.03], [1.667, 5.399, 12.26], [2.347, 10.496, 7.574], [6.366, 2.209, 12.577], [4.578, 6.407, 8.052], [9.164, 3.706, 10.299], [10.356, 3.875, 11.39], [6.201, 6.739, 10.506], [8.375, 2.364, 10.8], [7.896, 7.128, 8.22], [5.435, 1.147, 6.984], [3.135, 2.264, 6.476], [9.962, 4.317, 7.264], [7.752, 0.049, 11.941], [4.354, 2.448, 8.879], [2.32, 7.533, 7.962], [6.473, 6.124, 6.294], [8.878, 5.3, 6.541], [1.109, 0.936, 5.457], [4.239, 8.429, 9.687], [0.96, 6.769, 8.438], [9.624, 3.639, 8.711], [4.681, 8.892, 7.188], [5.628, 5.337, 7.445], [1.906, 1.81, 9.491], [3.78, 10.468, 5.378], [8.475, 8.679, 10.279], [1.971, 9.867, 17.584], [1.111, 9.902, 9.865], [5.762, 5.666, 21.611], [7.017, 2.164, 23.192], [2.908, 3.867, 14.749], [5.658, 2.034, 19.432], [8.485, 5.669, 21.798], [5.763, 2.165, 21.61], [5.725, 0.416, 23.567], [5.715, 9.146, 19.385], [5.723, 7.421, 23.567], [4.585, 0.356, 19.935], [6.913, 6.258, 14.067], [7.463, 5.414, 18.249], [0.47, 3.917, 23.559], [9.601, 7.417, 22.085], [1.838, 7.462, 19.552], [5.235, 0.218, 16.667], [7.022, 0.246, 19.567], [2.483, 7.707, 13.938], [8.821, 3.824, 17.957], [7.019, 9.163, 23.192], [9.808, 0.291, 19.985], [3.237, 2.168, 21.807], [5.765, 9.162, 21.609], [9.6, 3.917, 22.084], [0.471, 0.416, 23.56], [4.474, 7.103, 14.325], [8.487, 9.166, 21.799], [2.425, 4.006, 16.705], [9.723, 7.254, 19.832], [4.349, 7.42, 22.097], [9.8, 3.964, 19.927], [8.166, 7.415, 23.615], [2.912, 3.917, 23.619], [7.042, 7.541, 19.492], [5.724, 3.919, 23.568], [4.57, 7.37, 19.993], [8.164, 3.917, 23.611], [1.762, 9.166, 23.192], [2.854, 1.868, 14.743], [0.47, 7.417, 23.56], [4.49, 2.788, 17.945], [10.183, 9.484, 12.057], [5.833, 5.789, 19.528], [4.703, 4.403, 15.851], [0.87, 2.315, 19.577], [0.513, 5.661, 21.603], [4.577, 4.101, 13.368], [1.763, 5.665, 23.191], [7.018, 5.667, 23.192], [10.036, 2.035, 18.071], [2.174, 5.739, 14.659], [4.194, 5.576, 18.142], [9.6, 0.418, 22.086], [3.235, 9.169, 21.806], [2.911, 0.418, 23.622], [3.236, 5.668, 21.805], [0.51, 2.165, 21.605], [8.166, 0.416, 23.614], [4.351, 0.418, 22.098], [1.848, 0.629, 19.782], [8.577, 7.312, 18.138], [0.916, 9.448, 19.432], [8.578, 0.501, 18.392], [4.351, 3.919, 22.095], [4.388, 8.546, 17.804], [1.236, 1.354, 13.881], [10.141, 5.552, 17.808], [0.512, 9.162, 21.605], [8.483, 2.166, 21.798], [1.764, 2.166, 23.191], [2.909, 7.417, 23.62], [0.719, 5.672, 19.548], [1.803, 7.212, 16.956], [6.582, 9.21, 14.899], [8.918, 3.401, 16.032], [9.892, 9.234, 17.901], [1.688, 0.556, 12.184], [7.467, 2.446, 18.545], [8.716, 6.826, 14.227], [6.118, 8.015, 13.639], [0.579, 6.129, 15.93], [0.593, 7.834, 14.665], [9.875, 5.462, 13.695], [8.952, 1.767, 15.26], [3.172, 7.247, 18.262], [1.012, 3.386, 13.714], [5.198, 3.939, 20.066], [0.015, 0.587, 15.266], [3.613, 9.833, 16.673], [5.351, 5.487, 14.519], [0.714, 9.24, 16.161], [9.043, 7.066, 16.04]]}, "structure_after_r2SCAN": {"cell_angstrom": [10.5, 10.5, 29.0], "elements": "O O Si O O O O O O O Si O O O Si Si O O Si Si O O Si Si O O Si O Si Si O Si Si Si Si Si O Si Si O Si O Si O O O O O Si O O O O O O Si O O O O O O O Si O O Si O O O O O O Hf Hf Hf O O O Hf O O O O O Hf O O O Hf Hf Hf O O O Hf O O O O O Hf O O O O O O O Hf O O O O Hf O Hf O O Hf Hf O O O Hf O O O O O Hf O Hf Hf Hf Hf O Hf O O O Hf O Hf O O O O O O Ga Ga Sc O O Ga Ga O O O Ga Ga Sc O", "tags": "10100010110100101111011010000011100011111111101011110000100000100001011122112221211122111112122221211212212122121111121221112222222111121112222111111111111111111111", "positions_angstrom": [[1.745, 4.038, 19.278], [10.096, 2.97, 6.302], [1.148, 9.682, 11.464], [10.276, 7.886, 8.425], [8.275, 9.634, 7.782], [0.673, 5.413, 7.544], [8.229, 5.017, 10.576], [6.567, 9.819, 5.637], [1.202, 6.357, 9.968], [1.99, 8.441, 12.054], [7.968, 6.648, 6.651], [7.74, 0.676, 16.145], [10.433, 0.871, 7.847], [6.603, 4.826, 8.643], [3.768, 4.129, 17.245], [10.237, 1.318, 6.292], [2.568, 9.355, 14.989], [8.895, 1.899, 13.318], [7.818, 1.642, 12.128], [2.346, 5.586, 10.789], [8.426, 7.992, 5.795], [3.868, 2.416, 11.409], [6.51, 10.048, 16.132], [3.906, 7.888, 8.201], [3.686, 6.39, 11.172], [9.047, 0.356, 5.668], [1.273, 0.52, 8.678], [5.052, 3.951, 6.822], [8.095, 9.594, 6.169], [8.754, 8.41, 8.734], [5.745, 4.234, 11.025], [4.812, 7.544, 10.892], [3.172, 2.69, 9.949], [2.573, 0.771, 6.138], [4.541, 2.48, 7.272], [5.128, 10.182, 6.302], [8.079, 8.115, 12.874], [0.292, 4.569, 12.704], [8.582, 9.212, 11.786], [7.072, 9.156, 17.426], [6.677, 5.248, 10.195], [5.163, 8.508, 12.101], [5.14, 3.193, 12.075], [2.707, 4.24, 9.98], [1.646, 5.34, 12.218], [2.347, 10.496, 7.574], [6.338, 2.211, 12.542], [4.578, 6.407, 8.052], [9.127, 3.694, 10.273], [10.333, 3.836, 11.339], [6.176, 6.738, 10.503], [8.315, 2.354, 10.731], [7.896, 7.128, 8.22], [5.435, 1.147, 6.984], [3.135, 2.264, 6.476], [9.962, 4.317, 7.264], [7.678, 0.05, 11.887], [4.354, 2.448, 8.879], [2.32, 7.533, 7.962], [6.473, 6.124, 6.294], [8.878, 5.3, 6.541], [1.109, 0.936, 5.457], [4.228, 8.437, 9.675], [0.96, 6.769, 8.438], [9.624, 3.639, 8.711], [4.681, 8.892, 7.188], [5.628, 5.337, 7.445], [1.893, 1.814, 9.475], [3.78, 10.468, 5.378], [8.465, 8.679, 10.267], [1.85, 9.846, 17.464], [1.07, 9.894, 9.838], [5.627, 5.671, 21.441], [6.882, 2.169, 23.022], [2.823, 3.839, 14.648], [5.532, 2.032, 19.274], [8.35, 5.673, 21.628], [5.628, 2.169, 21.44], [5.59, 0.42, 23.397], [5.588, 9.16, 19.219], [5.588, 7.426, 23.397], [4.452, 0.352, 19.76], [6.834, 6.262, 14.032], [7.332, 5.417, 18.104], [0.335, 3.921, 23.389], [9.467, 7.421, 21.915], [1.714, 7.47, 19.419], [5.111, 0.257, 16.566], [6.9, 0.258, 19.429], [2.395, 7.671, 13.869], [8.687, 3.833, 17.807], [6.884, 9.168, 23.022], [9.682, 0.316, 19.82], [3.103, 2.172, 21.636], [5.631, 9.166, 21.439], [9.465, 3.921, 21.914], [0.336, 0.42, 23.39], [4.392, 7.075, 14.253], [8.352, 9.17, 21.628], [2.289, 3.977, 16.576], [9.6, 7.257, 19.68], [4.214, 7.424, 21.927], [9.672, 3.962, 19.76], [8.032, 7.419, 23.445], [2.777, 3.921, 23.449], [6.911, 7.553, 19.327], [5.589, 3.923, 23.397], [4.442, 7.385, 19.824], [8.03, 3.921, 23.441], [1.627, 9.17, 23.022], [2.738, 1.846, 14.642], [0.335, 7.421, 23.39], [4.309, 2.754, 17.829], [10.127, 9.562, 12.047], [5.703, 5.794, 19.367], [4.598, 4.381, 15.791], [0.734, 2.319, 19.41], [0.378, 5.665, 21.433], [4.531, 4.081, 13.328], [1.628, 5.669, 23.021], [6.884, 5.671, 23.022], [9.904, 2.041, 17.898], [2.081, 5.717, 14.585], [4.042, 5.568, 18.022], [9.466, 0.422, 21.916], [3.1, 9.174, 21.636], [2.776, 0.422, 23.452], [3.101, 5.673, 21.635], [0.375, 2.169, 21.434], [8.031, 0.42, 23.444], [4.216, 0.422, 21.928], [1.714, 0.643, 19.631], [8.452, 7.32, 18.002], [0.789, 9.458, 19.289], [8.443, 0.515, 18.244], [4.217, 3.924, 21.925], [4.276, 8.534, 17.628], [1.114, 1.342, 13.797], [10.012, 5.542, 17.663], [0.377, 9.166, 21.434], [8.348, 2.17, 21.628], [1.629, 2.171, 23.021], [2.775, 7.421, 23.45], [0.604, 5.683, 19.391], [1.669, 7.2, 16.836], [6.447, 9.273, 14.766], [8.82, 3.423, 15.882], [9.764, 9.225, 17.762], [1.678, 0.558, 12.127], [7.328, 2.446, 18.367], [8.645, 6.83, 14.122], [6.025, 7.995, 13.596], [0.461, 6.093, 15.813], [0.486, 7.806, 14.539], [9.798, 5.468, 13.58], [8.883, 1.766, 15.167], [3.048, 7.261, 18.128], [0.909, 3.374, 13.668], [5.08, 3.943, 19.894], [-0.088, 0.558, 15.183], [3.49, 9.855, 16.555], [5.272, 5.472, 14.482], [0.58, 9.193, 16.053], [8.939, 7.078, 15.927]]}, "run_times": ["melt and quench of 2 cells with the learned potential PET-MAD, 64 runs (164 atoms): 2,055 to 5,384 s each on 4 vCPUs (AMD EPYC, Intel Xeon).", "r²SCAN relaxation, 128 runs (164 atoms): 103 to 858 s each on 16 vCPUs (AMD EPYC, Intel Xeon).", "HSE06 single point, 4 runs (164 atoms): 388 to 704 s each on 16 vCPUs (AMD EPYC, Intel Xeon)."]}